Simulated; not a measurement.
{"formula": "CaNi2Pd", "space_group": "R-3m", "property": "magnetocrystalline anisotropy and orbital moments", "method": {"name": "r²SCAN with spin–orbit coupling, in the projected form, by second variation, summed by tetrahedra, without the spins' canting", "program": "dft", "known_error": "On 20 ferromagnetic metals in our tests, given their measured structures and orders, it had the measured easy direction for 16 and the anisotropy constant within a factor of two for 10, but another order can reverse its sign. r²SCAN has no unique form for spins that can tilt. On 60 random magnets with small cells, in the DFT code but with smearing, older PAW data and coarser k-meshes, the spin–orbit part in its multicollinear form, which we trust less, differed from the projected form's by a median of 21%, and had the other sign for 6."}, "notes": ["The anisotropy is for 0 K, and includes the dipolar energy. We haven't tested the orbital moments against measurements.", "An element's sites are numbered as they come in the structure.", "The remaining notes are on the crystal's structure and ground state.", "r²SCAN can give a metal moments that are too large, or that the real one lacks, and can choose the wrong order."], "caution": "The crystal's structure or ground state is in some doubt; see the notes after the results.", "structure": {"cell": {"a": 5.02, "c": 25.69}, "sites": [["Ca", "3a", 0, 0, 0], ["Ca", "6c", 0, 0, 0.1388], ["Ni", "18h", 0.1656, 0.8344, 0.251], ["Pd", "3b", 0, 0, 0.5], ["Pd", "6c", 0, 0, 0.3325]], "relaxed_in": "r²SCAN", "starting_structure": "a calculated one from the Open Quantum Materials Database"}, "values": {"anisotropy_constant_MJ_per_m3": -0.61, "anisotropy_energy_meV_per_magnetic_atom": -0.12, "easy_plane_at_right_angles_to": "c", "direction_is_clear_of_the_k_point_error": true, "spin_magnetisation_T": 0.2, "orbital_moments_μB": {"spins along c": {"Ni": 0.041, "Pd1": 0.002, "Pd2": 0.005}, "spins along a": {"Ni": 0.053, "Pd1": 0.004, "Pd2": 0.01}}}, "ground_state": {"method": "r²SCAN", "program": "dft", "energy_above_hull_meV_per_atom": 67, "magnetic_order": "ferromagnetic", "kind_of_order_is_decided_in_this_method": false}, "notes_on_the_results": {"notes": ["Spin–orbit coupling is added to the collinear state by second variation. In r²SCAN the spin moments within atomic spheres are Ca2 −0.05, Ni 0.61, Pd1 0.05, Pd2 0.10 μB.", "The spins lie in the plane at right angles to c. Along c they cost 0.119 meV per magnetic atom more, so K = −0.61 MJ/m³, to within about 0.03 from the k-points and how they are summed.", "In meV per magnetic atom, the energy along a less that along c is made of −0.120 from spin–orbit coupling in second variation with smearing, +0.004 from removing the smearing and −0.002 from the dipolar fields between the atoms (without a sample's shape). Half the change in each element's spin–orbit energy is Ca +0.000, Ni −0.122, Pd +0.008. That splits what two elements cause together equally between them, and would add up to the first part if second order were exact.", "Orbital moments are means over a site's atoms, projected on orthogonalised (Löwdin) atomic orbitals, in second variation, and positive where parallel to the atom's spin.", "The anisotropy field 2|K|/M would be 7.8 T, but no field, magnetic hardness or energy product is given as a value where μ₀M is under 0.2 T.", "The dipolar part is summed over the spin density of the run without spin–orbit coupling. It leaves out each atom's field on itself, taking an atom to be all the points that lie nearest to it.", "In its projected form, r²SCAN sees the spin density only along the direction that is being tested, so a tilt of the spins away from that direction has no exchange field. Symmetry lets the spins cant when they lie along some of these directions. The projected form leaves out the energy of that canting, which can exceed the whole anisotropy, and reverse its sign.", "The finest k-mesh has 2,048 points. The directions' energies are summed on it by tetrahedra, which have no smearing but converge more slowly with the k-mesh. The density, the spin and orbital moments and the elements' shares have a Gaussian smearing of 0.1 eV. The PAW data and the cutoff, of 528 eV, are the defaults of the DFT code.", "The remaining notes are on the crystal's structure and ground state.", "The magnetic order is undecided, since the lowest states are too close to rank with confidence."]}, "run_times": {"this_property": ["r²SCAN single point (12 atoms, 256 k-points, spin-polarised): 33 s on 4 vCPUs (Intel Xeon).", "NumPy and SciPy, dipolar sum over the spin density: 6 s on 4 vCPUs (Intel Xeon).", "r²SCAN single point with force-theorem magnetic anisotropy, continued from the converged state (12 atoms, 256 k-points, 2,048-point k-mesh for the non-self-consistent bands, spin-polarised): 4.7 min on 4 vCPUs (Intel Xeon).", "Together these used 21 vCPU-minutes."]}}